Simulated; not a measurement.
{"formula": "Ba2Bi2O7", "space_group": "Imma", "property": "vacancy", "of": {"defect": "Bi vacancy", "site": ["Bi", "4b", 0, 0, 0.5], "charge": 0}, "method": {"name": "r²SCAN supercell, relaxed in a fixed cell", "program": "dft", "known_error": "In 25 pure metals the vacancy's energy was 0.3 eV from the measured one on average and up to 1.1 eV off, and five vacancies other than O's in compounds with a gap were 0.2 to 1.1 eV too low; no alloy or metallic compound was checked, and of magnetic compounds only two oxides, whose O vacancies were 0.3 and 0.9 eV too high."}, "notes": ["It is in a supercell of 88 atoms that repeats every 11.4 Å.", "In the compound the chemical potential of Bi is at most its element's, and wherever it is lower, the vacancy costs less by as much.", "This functional tends to spread electrons that may really be localised, with a distortion and a deep level, and no starting structure was made to localise a single one.", "Only the neutral defect was calculated, though in a crystal with a gap a charged one may cost less.", "An element's sites are numbered in the order in which the structure lists them.", "The values leave out spin–orbit coupling."], "caution": "Some of these results are doubtful; see the notes after them.", "values": {"formation_energy_with_its_atom_put_in_its_element_eV": 7.09, "the_same_with_no_atom_moved_eV": 11.93, "element_as": "rhombohedral Bi (space group R-3m)", "change_of_net_moment_muB": null}, "structure": {"cell": {"a": 8.011, "b": 11.038, "c": 8.175}, "sites": [["Ba", "4a", 0, 0, 0], ["Ba", "4c", 0.25, 0.25, 0.25], ["Bi", "4b", 0, 0, 0.5], ["Bi", "4d", 0.25, 0.25, 0.75], ["O", "4e", 0, 0.25, 0.8512], ["O", "8h", 0, 0.0915, 0.2851], ["O", "16j", 0.204, 0.1192, 0.5673]], "relaxed_in": "r²SCAN", "starting_structure": "a guess, made by putting other elements into another crystal's structure, and relaxing or resizing it with learned potentials"}, "ground_state": {"method": "r²SCAN", "program": "dft", "energy_above_hull_meV_per_atom": 0, "magnetic_order": "none"}, "notes_on_the_results": {"notes": ["Of the sites that DFT relaxed, the cheapest is Bi1.", "Relaxing moves the nearest atoms: 6 O by between 0.55 Å inwards and 2.62 Å outwards. The distances that shorten by 0.4 Å or more, to under 3.6 Å, are 1 Ba–O from 5.08 to 2.77 Å, 2 O–O from 2.84 to 1.40 Å, 1 O–O from 3.95 to 1.44 Å, 2 Ba–O from 4.11 to 3.47 Å, 2 Bi–O from 4.64 to 3.11 Å, 2 Bi–O from 5.12 to 3.18 Å and 9 more, which may include new bonds.", "It has no moment in this cell, where both spins share an odd number of electrons equally, though a lone vacancy would have at least one unpaired. The crystal's gap in r²SCAN is 0.60 eV, and the vacancy leaves 4.0 electrons in it, about 0.2 eV above the valence band, and 1.0 electrons in the conduction band or near it. Electrons or holes crowd the band of so small a cell, and an estimate of that, 0.45 eV, has been taken off the energy. Even so, the vacancy's energy can lie 0.5 eV from a lone one's.", "A learned potential (PET-OMat) gave DFT its first guesses. It also pushed the atoms around this vacancy to look for other minima, and the lowest that it reached in that way led DFT to a higher form. Four further starting structures for DFT, on one of the sites, had a new bond between two of the vacancy's anions. One of those gave the lowest form. Such a starting structure might lower another site too. Also relaxed: Bi1 from a pushed guess, 0.11 eV higher (its largest move is O's 1.07 Å, its shortest new contact is O–O at 1.33 Å and its highest filled level lies about 0.9 eV above the valence band); Bi1 from a starting structure with bonded anions, 0.79 eV higher (its largest move is O's 2.51 Å and its shortest new contact is O–O at 1.30 Å); Bi2 from a pushed guess, 1.24 eV higher (its largest move is O's 1.78 Å, its shortest new contact is O–O at 1.30 Å and its highest filled level lies about 0.4 eV above the valence band); Bi1 from a starting structure with bonded anions, 2.31 eV higher; Bi2 from the undistorted crystal, 4.07 eV higher; Bi1 from the undistorted crystal, 4.40 eV higher.", "The remaining notes are on the crystal's structure and ground state.", "At its size, the gap in r²SCAN is typically 20 to 40% too narrow, by our tests, and can be under half the real one."]}, "run_times": {"this_property": ["The learned potential PET-OMat, relaxations of a supercell with a vacancy (87 atoms, 2 defect positions): 2.0 min on 16 vCPUs (AMD EPYC).", "r²SCAN relaxation in a fixed cell, 14 runs (9 k-points): from 50 s (87 atoms, 7 steps) to 6.9 min (87 atoms, spin-polarised, 14 steps) on 16 vCPUs (AMD EPYC), summing to 42 min.", "r²SCAN single point, 22 runs: from 21 s (22 atoms, 128 k-points) to 6.8 min (87 atoms, 9 k-points, spin-polarised) on 16 vCPUs (AMD EPYC), summing to 39 min.", "r²SCAN single point, 2 runs: 15 s (22 atoms, 36 k-points) and 7.3 min (87 atoms, 9 k-points, spin-polarised) on 4 vCPUs.", "Together these used 23 vCPU-hours.", "Its runs, timed or not, include those on the perfect crystal, but not any shared ones behind its element's energy."]}}